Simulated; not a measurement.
{"formula": "CsCuFe2Br8", "space_group": "C2/m", "property": "relaxed structure and formation energy", "method": {"name": "r²SCAN+U+rVV10 (U = 2.5 eV on Fe)", "program": "dft", "known_error": "On oxides and halides with a U in our tests, it missed measured formation enthalpies by 0.03 eV per atom and volumes by 2% on average. Its competing phases and elements may have used any of our builds. Put on one zero, their energies agreed within 0.13 meV per atom in nine of ten, but about one magnetic run in fifty ended in another state."}, "notes": ["A learned potential took the relaxation's first steps, and DFT finished it. No distortion of lower symmetry was looked for, except any that an order of spins or orbitals brings, so the crystal may be unstable against one.", "The hull is built from a list of measured and predicted phases of these elements, in the same method. Most of those were relaxed by a learned potential and then loosely by DFT, which in a few left the potential's cell as it was.", "The energies of the metals with a U, and of O₂, F₂ and Cl₂, each have a shift that is fitted to measured formation enthalpies.", "A label such as Br1 counts that element's sites, in the structure's order.", "The formation energy is relative to bcc Cs, fcc Cu, Fe's fitted energy and solid Br₂.", "Our list of phases has no other structure of this formula, so none was compared.", "r²SCAN binds monovalent Cu in halides too weakly against divalent Cu and the metal, by 0.3 to 0.5 eV for each Cu atom in our tests against measurement. So it makes the real CuCl, CuBr and CuI unstable, and halides with less Cu too stable.", "Its gap is called direct or indirect in the zone of the magnetic cell, which is twice as large as the crystal's primitive cell and folds its bands.", "In our tests on five chlorides and bromides, the gap in r²SCAN with a U was up to 1.5 eV too narrow.", "r²SCAN+U+rVV10 can choose the wrong magnetic order, or give one to a crystal that really has none."], "structure": {"cell": {"a": 10.623, "b": 7.479, "c": 9.894, "beta": 101.62}, "sites": [["Cs", "2a", 0, 0, 0], ["Cu", "2c", 0, 0, 0.5], ["Fe", "4i", 0.3977, 0, 0.7037], ["Br", "4i", 0.2371, 0, 0.5005], ["Br", "4i", 0.325, 0, 0.9136], ["Br", "8j", 0.035, 0.2503, 0.6982]], "relaxed_in": "r²SCAN+U+rVV10 (U = 2.5 eV on Fe)", "before_relaxation": {"source": "a calculated one from the Alexandria database", "space_group": "C2/m", "cell": {"a": 10.979, "b": 7.612, "c": 10.422, "beta": 99.81}, "sites": [["Cs", "2a", 0, 0, 0], ["Cu", "2c", 0, 0, 0.5], ["Fe", "4i", 0.3889, 0, 0.7027], ["Br", "4i", 0.2319, 0, 0.5156], ["Br", "4i", 0.3197, 0, 0.9048], ["Br", "8j", 0.0172, 0.25, 0.693]]}}, "values": {"formation_energy_eV_per_atom": -0.831, "energy_above_hull_meV_per_atom": 79, "band_gap_eV": 0.8, "gap_is_direct": false, "least_direct_gap_eV": 0.82, "density_g_per_cm3": 4.09, "volume_Å3_per_atom": 32.08, "magnetic_order": "antiferromagnetic", "kind_of_order_is_decided_in_this_method": true, "net_moment_μB_per_formula_unit": 0.0, "dimensions_of_bonding": 3, "is_polar": false, "nearest_neighbours_Å": {"Fe–Br": 2.36, "Cu–Br": 2.52, "Cs–Br": 3.61}, "neighbours": {"Cs": "10 Br (4 at 3.61, 2 at 3.72 and 4 at 4.19 Å)", "Cu": "6 Br (2 at 2.52 and 4 at 2.68 Å) [CuBr₆ octahedron]", "Fe": "4 Br (2 at 2.36 and 2 at 2.38 Å) [FeBr₄ tetrahedron, angles 104 to 116°]", "Br1": "1 Fe at 2.36 Å and 1 Cu at 2.52 Å (Fe–Br–Cu 124°)", "Br2": "1 Fe at 2.36 Å and 3 Cs (1 at 3.72 and 2 at 4.19 Å)", "Br3": "1 Fe at 2.38 Å, 1 Cu at 2.68 Å (Fe–Br–Cu 125°) and 1 Cs at 3.61 Å"}, "lowest_mixture_of_other_formulas": [{"formula": "Cs3Fe2Br9", "space_group": "P6_3/mmc", "share_of_atoms": 0.389, "formation_energy_eV_per_atom": -1.343}, {"formula": "CuBr2", "space_group": "C2/m", "share_of_atoms": 0.25, "formation_energy_eV_per_atom": -0.422, "structure_is_from": "the Materials Project"}, {"formula": "FeBr2", "space_group": "P-3m1", "share_of_atoms": 0.25, "formation_energy_eV_per_atom": -0.838, "structure_is_from": "the Materials Project"}, {"formula": "FeBr3", "space_group": "R-3", "share_of_atoms": 0.111, "formation_energy_eV_per_atom": -0.658, "structure_is_from": "the Materials Project"}], "energy_above_that_mixture_meV_per_atom": 79}, "notes_on_the_results": {"notes": ["Through its 6 Br, Cu shares corners with 6 Fe. Through its 4 Br, Fe shares corners with 3 Cu. That count leaves out Cs.", "Occupations of the d shells' natural orbitals, out of 1 for each spin, with U = 2.5 eV on Fe: Fe, majority 1.00 × 5 and minority 0.32, 0.28, 0.24, 0.13, 0.12."]}, "run_times": {"relaxation_and_ground_state": ["The learned potential PET-OMat, first guess at the structure, which DFT may not use (12 atoms): 12 s on 4 vCPUs (AMD EPYC).", "r²SCAN+U+rVV10 single point, 3 runs (12 atoms): from 24 s (24 k-points, spin-polarised) to 28 s (48 k-points, light settings) on 4 vCPUs (Intel Xeon), summing to 76 s.", "r²SCAN+U+rVV10 single point, 18 runs (spin-polarised): from 10 s (12 atoms, 48 k-points, light settings) to 44 s (24 atoms, 32 k-points, light settings) on 16 vCPUs (Intel Xeon), summing to 6.7 min.", "r²SCAN+U+rVV10 relaxation (12 atoms, 48 k-points, spin-polarised, 7 steps): 25 s on 16 vCPUs (Intel Xeon).", "r²SCAN+U+rVV10 single point with band energies, 2 runs (24 atoms, 54 k-points, spin-polarised): 39 s (bands at 25 k-points) and 2.2 min (bands at 85 k-points) on 16 vCPUs (Intel Xeon).", "Together these used 2.8 vCPU-hours."]}}